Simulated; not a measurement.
{"formula": "ZnV2O4", "space_group": "P1", "property": "relaxed structure and formation energy", "method": {"name": "r²SCAN+U (U = 1 eV on V)", "program": "dft", "known_error": "On oxides and halides with a U in our tests, it missed measured formation enthalpies by 0.03 eV per atom and volumes by 1% on average. Its competing phases and elements may have used any of our builds. Put on one zero, their energies agreed within 0.13 meV per atom in nine of ten, but about one magnetic run in fifty ended in another state."}, "notes": ["A learned potential took the relaxation's first steps, and DFT finished it. No distortion of lower symmetry was looked for, except any that an order of spins or orbitals brings, so the crystal may be unstable against one.", "The hull is built from a list of measured and predicted phases of these elements, in the same method. Most of those were relaxed by a learned potential and then loosely by DFT, which in a few left the potential's cell as it was.", "The energies of the metals with a U, and of O₂, F₂ and Cl₂, each have a shift that is fitted to measured formation enthalpies.", "A label such as Zn1 counts that element's sites, in the structure's order.", "The formation energy is relative to hcp Zn, V's fitted energy and O₂'s fitted energy.", "In our tests on oxides, the gap in r²SCAN with a U missed measured ones by 0.5 eV on average, and was about as often too wide as too narrow.", "r²SCAN+U can choose the wrong magnetic order, or give one to a crystal that really has none.", "With a U, an order of the d orbitals can distort a crystal far more than it really does."], "caution": "Some of these results are doubtful; see the notes after them.", "values": {"formation_energy_eV_per_atom": -2.291, "energy_above_hull_meV_per_atom": 49, "band_gap_eV": 1.01, "gap_is_direct": false, "least_direct_gap_eV": 1.15, "density_g_per_cm3": 5.13, "volume_Å3_per_atom": 10.68, "magnetic_order": "ferrimagnetic", "kind_of_order_is_decided_in_this_method": false, "net_moment_μB_per_formula_unit": 1.33, "dimensions_of_bonding": 3, "is_polar": true, "nearest_neighbours_Å": {"V–O": 1.9, "Zn–O": 1.93}, "neighbours": {"Zn1, Zn2, Zn4 and Zn6": "4 O at 1.93 to 2.00 Å [ZnO₄ tetrahedron]", "Zn3 and Zn5": "6 O at 2.05 to 2.14 Å [ZnO₆ octahedron, angles 83 to 97°]", "V1, V2, V3, V4, V6, V7, V8, V10, V11 and V12": "6 O at 1.97 to 2.10 Å [VO₆ octahedron, angles 84 to 97°]", "V5 and V9": "4 O at 1.90 to 1.93 Å [VO₄ tetrahedron]", "O1, O2, O3, O6, O7, O10, O12, O13, O14, O16 and O17": "1 Zn at 1.93 to 2.08 Å and 3 V at 1.92 to 2.08 Å", "O4, O5, O11, O19, O20 and O21": "2 Zn at 1.94 to 2.10 Å and 2 V at 1.97 to 2.04 Å", "O8, O15, O22, O23 and O24": "3 V at 1.90 to 2.08 Å and 1 Zn at 2.09 to 2.14 Å", "O9 and O18": "4 V at 1.92 to 2.10 Å"}, "shortest_distances_of_other_pairs_Å": {"Zn–V": 2.93, "V–V": 2.93, "Zn–Zn": 3.48}, "lowest_mixture_of_other_formulas": [{"formula": "Zn3V9O16", "space_group": "C2", "share_of_atoms": 0.667, "formation_energy_eV_per_atom": -2.354, "structure_is_by_analogy": true}, {"formula": "V3O5", "space_group": "P-1", "share_of_atoms": 0.191, "formation_energy_eV_per_atom": -2.519, "structure_is_from": "the Materials Project"}, {"formula": "ZnO", "space_group": "P6_3mc", "share_of_atoms": 0.143, "formation_energy_eV_per_atom": -1.71, "structure_is_from": "the Materials Project"}], "energy_above_that_mixture_meV_per_atom": 3}, "measured": ["Measured on ZnV2O4 (spinel, Fd-3m): density 5.17 g/cm³ (X-ray density).", "Measured on V2ZnO4 (Fd-3m): volume 10.62 Å³/atom (diffraction)."], "structure": {"cell": {"a": 5.942, "b": 5.944, "c": 14.647, "alpha": 89.84, "beta": 89.7, "gamma": 60.16}, "sites": [["Zn", "1a", 0, 0, 0], ["Zn", "1a", 0.0006, 0.0002, 0.2462], ["Zn", "1a", 0.0125, 0.9934, 0.6232], ["Zn", "1a", 0.3433, 0.3286, 0.5808], ["Zn", "1a", 0.6695, 0.6646, 0.2886], ["Zn", "1a", 0.6709, 0.6652, 0.9171], ["V", "1a", 0.175, 0.6614, 0.7917], ["V", "1a", 0.1756, 0.1628, 0.7919], ["V", "1a", 0.3334, 0.3351, 0.9581], ["V", "1a", 0.338, 0.8296, 0.458], ["V", "1a", 0.3387, 0.3289, 0.3338], ["V", "1a", 0.4988, 0.5001, 0.1235], ["V", "1a", 0.4996, 0.9963, 0.1242], ["V", "1a", 0.6715, 0.1642, 0.7918], ["V", "1a", 0.6764, 0.6598, 0.6666], ["V", "1a", 0.8428, 0.3243, 0.4576], ["V", "1a", 0.8432, 0.8306, 0.4572], ["V", "1a", 0.9964, 0.4994, 0.1247], ["O", "1a", 0.0018, 0.0053, 0.8641], ["O", "1a", 0.0041, 0.9918, 0.3815], ["O", "1a", 0.0318, 0.4917, 0.8716], ["O", "1a", 0.166, 0.153, 0.5314], ["O", "1a", 0.1704, 0.6835, 0.5354], ["O", "1a", 0.1722, 0.6378, 0.0416], ["O", "1a", 0.1784, 0.179, 0.0465], ["O", "1a", 0.331, 0.828, 0.7133], ["O", "1a", 0.3364, 0.3365, 0.2029], ["O", "1a", 0.3446, 0.3207, 0.7171], ["O", "1a", 0.3572, 0.819, 0.199], ["O", "1a", 0.4836, 0.0272, 0.873], ["O", "1a", 0.4964, 0.4827, 0.8676], ["O", "1a", 0.5101, 0.979, 0.378], ["O", "1a", 0.5152, 0.5004, 0.3818], ["O", "1a", 0.6351, 0.1802, 0.0434], ["O", "1a", 0.6611, 0.6602, 0.049], ["O", "1a", 0.6791, 0.6636, 0.5356], ["O", "1a", 0.7002, 0.1473, 0.5336], ["O", "1a", 0.8234, 0.8252, 0.1967], ["O", "1a", 0.8264, 0.3548, 0.2012], ["O", "1a", 0.8474, 0.8354, 0.7157], ["O", "1a", 0.8572, 0.3102, 0.7119], ["O", "1a", 0.9891, 0.5059, 0.3805]], "relaxed_in": "r²SCAN+U (U = 1 eV on V)", "before_relaxation": {"source": "a calculated one from the Materials Project", "space_group": "P3m1", "cell": {"a": 6.068, "c": 14.878}, "sites": [["Zn", "1a", 0, 0, 0], ["Zn", "1a", 0, 0, 0.2433], ["Zn", "1a", 0, 0, 0.6206], ["Zn", "1b", "1/3", "2/3", 0.3267], ["Zn", "1b", "1/3", "2/3", 0.9546], ["Zn", "1c", "2/3", "1/3", 0.6653], ["V", "1b", "1/3", "2/3", 0.5777], ["V", "1c", "2/3", "1/3", 0.2852], ["V", "1c", "2/3", "1/3", 0.9104], ["V", "3d", 0.1647, 0.8353, 0.7863], ["V", "3d", 0.4989, 0.5011, 0.1198], ["V", "3d", 0.8327, 0.1673, 0.4524], ["O", "1a", 0, 0, 0.3815], ["O", "1a", 0, 0, 0.8601], ["O", "1b", "1/3", "2/3", 0.194], ["O", "1b", "1/3", "2/3", 0.7116], ["O", "1c", "2/3", "1/3", 0.0417], ["O", "1c", "2/3", "1/3", 0.525], ["O", "3d", 0.1605, 0.8395, 0.5299], ["O", "3d", 0.1777, 0.8223, 0.0449], ["O", "3d", 0.4918, 0.5082, 0.8642], ["O", "3d", 0.515, 0.485, 0.3718], ["O", "3d", 0.8198, 0.1802, 0.1984], ["O", "3d", 0.8448, 0.1552, 0.709]]}}, "notes_on_the_results": {"notes": ["The crystal's relaxation began in space group P3m1 with 42 atoms in the primitive cell, and didn't keep that symmetry.", "Through their 4 O, Zn1 and Zn6 each share corners with 12 V. Through their 4 O, Zn2 and Zn4 each share corners with 3 Zn (Zn–O–Zn 118 to 121°) and 9 V. Through their 6 O, Zn3 and Zn5 each share edges with 6 V, and corners with 3 Zn (Zn–O–Zn 118 to 121°) and 3 V. Through its 4 to 6 O, each V shares edges with 0 to 2 Zn and 0 to 6 V, and corners with 3 to 6 Zn and 0 to 9 V (V–O–V 121 to 126°).", "The crystal lies 49 meV per atom above another structure of this formula, one from the Materials Project in space group I4_1/a. That structure has a formation energy of −2.340 eV per atom and 10.6 Å³ per atom, and is listed with 14 atoms in its primitive cell. On its own mesh of k-points, that structure's gap is 1.4 eV in r²SCAN+U (a full calculation may find another magnetic order, and a gap that differs by about 1 eV).", "The magnetic order is undecided, since the lowest states are too close to rank with confidence.", "Occupations of the d shells' natural orbitals, out of 1 for each spin, with U = 1 eV on V: V9, majority 0.98, 0.97, 0.21 × 2, 0.20 and minority 0.18, 0.17 × 2, 0.08 × 2; V3, majority 0.98, 0.95, 0.27, 0.23, 0.16 and minority 0.23, 0.21, 0.11, 0.08 × 2; V5, majority 0.98, 0.97, 0.22 × 2, 0.21 and minority 0.17 × 2, 0.16, 0.08 × 2; V11, majority 0.98, 0.97, 0.27, 0.24, 0.16 and minority 0.22, 0.20, 0.10, 0.08, 0.07. Other sites are left out.", "The electrons with a U may settle in several states, and this is the lowest that a search found in this cell. The orbitals with a U have less symmetry than the starting structure, and the atoms were free to follow.", "The band gap runs from the top of the valence bands at the zone-boundary point k = (0.5, 0, 0) in the majority spin to the bottom of the conduction bands at the zone-boundary point k = (0.5, 0.5, 0.5) in the other. The least direct gap within one spin lies at the zone-boundary point k = (0.5, 0.5, 0). Here k is in the reciprocal axes of the conventional cell."]}, "run_times": {"relaxation_and_ground_state": ["The learned potential PET-OMat, first guess at the structure, which DFT may not use (42 atoms): 8 s on 4 vCPUs (AMD EPYC).", "r²SCAN+U single point, 3 runs (42 atoms, 36 k-points, spin-polarised): 77 s to 1.8 min each on 16 vCPUs (AMD EPYC), summing to 4.8 min.", "r²SCAN+U search for the lowest filling of the orbitals, 4 runs (42 atoms, 9 k-points, spin-polarised, light settings): 78 s to 18 min each on 16 vCPUs (AMD EPYC), summing to 35 min.", "r²SCAN+U single point, 151 runs: from 20 s (42 atoms, 40 k-points, light settings) to 10 min (84 atoms, 25 k-points, spin-polarised, light settings) on 16 vCPUs (AMD EPYC), summing to 4.5 h.", "r²SCAN+U relaxation, 26 runs (spin-polarised): from 1.8 min (42 atoms, 96 k-points, 2 steps) to 29 min (84 atoms, 25 k-points, 19 steps) on 16 vCPUs (AMD EPYC), summing to 3.2 h.", "r²SCAN+U single point with band energies, 2 runs (42 atoms, 120 k-points, spin-polarised): 3.3 min (bands at 102 k-points) and 3.7 min (bands at 81 k-points) on 16 vCPUs (AMD EPYC).", "Together these used 136 vCPU-hours."]}}